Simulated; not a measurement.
{"formula": "RbLuZnS3", "space_group": "Cmcm", "property": "relaxed structure and formation energy", "method": {"name": "r²SCAN+rVV10", "program": "dft"}, "notes": ["A learned potential took the relaxation's first steps, and DFT finished it. No distortion of lower symmetry was looked for, except any that an order of spins or orbitals brings, so the crystal may be unstable against one.", "The hull is built from a list of measured and predicted phases of these elements, in the same method. Most of those were relaxed by a learned potential and then loosely by DFT, which in a few left the potential's cell as it was.", "A label such as S1 counts that element's sites, in the structure's order.", "Our list of phases has no other structure of this formula, so none was compared.", "The gap in r²SCAN+rVV10 is typically 20 to 30% too narrow, by our tests."], "structure": {"cell": {"a": 3.905, "b": 14.523, "c": 10.3}, "sites": [["Rb", "4c", 0, 0.2591, 0.25], ["Lu", "4a", 0, 0, 0], ["Zn", "4c", 0, 0.5407, 0.25], ["S", "4c", 0, 0.9443, 0.25], ["S", "8f", 0, 0.3799, 0.5578]], "relaxed_in": "r²SCAN+rVV10", "before_relaxation": {"source": "a calculated one from the Open Quantum Materials Database", "space_group": "Cmcm", "cell": {"a": 3.918, "b": 14.95, "c": 10.341}, "sites": [["Rb", "4c", 0, 0.2559, 0.25], ["Lu", "4a", 0, 0, 0], ["Zn", "4c", 0, 0.5369, 0.25], ["S", "4c", 0, 0.942, 0.25], ["S", "8f", 0, 0.3832, 0.5588]]}}, "values": {"formation_energy_eV_per_atom": -1.742, "energy_above_hull_meV_per_atom": 2, "cohesive_energy_eV_per_atom": 4.46, "band_gap_eV": 3.03, "gap_is_direct": false, "least_direct_gap_eV": 3.12, "density_g_per_cm3": 4.8, "volume_Å3_per_atom": 24.34, "magnetic_order": "none", "dimensions_of_bonding": 3, "is_polar": false, "nearest_neighbours_Å": {"Zn–S": 2.29, "Lu–S": 2.69, "Rb–S": 3.32}, "neighbours": {"Rb": "8 S (2 at 3.32, 4 at 3.44 and 2 at 3.62 Å)", "Lu": "6 S (4 at 2.69 and 2 at 2.70 Å) [LuS₆ octahedron, angles 87 to 93°]", "Zn": "4 S (2 at 2.29 and 2 at 2.40 Å) [ZnS₄ tetrahedron, angles 107 to 120°]", "S1": "2 Zn at 2.40 Å (109° apart), 2 Lu at 2.70 Å and 2 Rb at 3.32 Å", "S2": "1 Zn at 2.29 Å, 2 Lu at 2.69 Å and 3 Rb (2 at 3.44 and 1 at 3.62 Å)"}, "shortest_distances_of_other_pairs_Å": {"Lu–Zn": 3.29, "Rb–Zn": 3.72, "Rb–Rb": 3.9, "Lu–Lu": 3.9, "Zn–Zn": 3.9}, "lowest_mixture_of_other_formulas": [{"formula": "RbLuS2", "space_group": "R-3m", "share_of_atoms": 0.667, "formation_energy_eV_per_atom": -2.129, "structure_is_from": "the Materials Project"}, {"formula": "ZnS", "space_group": "F-43m", "share_of_atoms": 0.333, "formation_energy_eV_per_atom": -0.973, "structure_is_from": "the Materials Project"}], "energy_above_that_mixture_meV_per_atom": 2}, "notes_on_the_results": {"notes": ["Through its 6 S, Lu shares edges with 2 Lu and 4 Zn, and corners with 2 Lu (Lu–S–Lu 145°). Through its 4 S, Zn shares edges with 4 Lu, and corners with 2 Zn (Zn–S–Zn 109°). That count leaves out Rb.", "The formation energy is relative to bcc Rb, hcp Lu (ferromagnetic in r²SCAN+rVV10, unlike the real metal; the moments lower that metal by about 25 meV per Lu atom), hcp Zn and orthorhombic S₈.", "No moments survive from a start with parallel spins.", "The band gap is indirect, from Γ to the zone-boundary point k = (0, 1, 0). The least direct gap lies at the zone-boundary point k = (0, 1, 0). Here k is in the reciprocal axes of the conventional cell."], "on_the_method": {"known_error": "On compounds with a large volume per atom in our tests, it missed measured formation enthalpies by 0.06 eV per atom and volumes by 1.7% on average. Its competing phases and elements may have used any of our builds. Put on one zero, their energies agreed within 0.13 meV per atom in nine of ten, but about one magnetic run in fifty ended in another state."}}, "run_times": {"relaxation_and_ground_state": ["The learned potential PET-MAD, first guess at the structure, which DFT may not use (12 atoms): 15 s on 4 vCPUs (AMD EPYC).", "r²SCAN+rVV10 single point, 2 runs (12 atoms): 11 s (48 k-points, spin-polarised) and 19 s (144 k-points) on 4 vCPUs.", "r²SCAN+rVV10 relaxation (12 atoms, 48 k-points, 5 steps): 8 s on 16 vCPUs (AMD EPYC).", "r²SCAN+rVV10 single point with band energies (12 atoms, 48 k-points, bands at 66 k-points): 10 s on 16 vCPUs (AMD EPYC).", "r²SCAN+rVV10 single point with band energies (12 atoms, 48 k-points, bands at 16 k-points): 9 s on 4 vCPUs (Intel Xeon).", "Together these used 8.4 vCPU-minutes."]}}